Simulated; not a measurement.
{"formula": "Zn2SiO4", "space_group": "I-42d", "property": "point defect", "of": {"defect": "Si vacancy"}, "method": {"name": "HSE06 supercell at one k-point, with the atoms held where r²SCAN left them after a search in PBEsol, and corrected for its size", "program": "VASP 6.6.1, with our DFT code for the band gap and the permittivities, and pydefect 0.10.1 for the correction", "known_error": "This sort of defect wasn't checked systematically, but donors' levels deeper than 0.1 eV were 0.3 eV from measured ones on average, and anion vacancies' 0.5 eV; it binds localised holes less deeply than our study in r²SCAN, by up to 2 eV in the widest gaps."}, "notes": ["Charges from +4 to −4 were calculated, in a supercell of 56 atoms whose images lie 9.5 Å apart. There, at one mean-value k-point, away from Γ, VASP relaxed 62 defect structures with PBEsol, and then, with r²SCAN, the best at each charge that the defect held. A relaxation stops, often at its first step in the second functional, once it is predicted to gain under 4 meV more in the first or 8 meV in the second, and that gain is counted. One that runs out of steps may have up to 50 meV left. The size correction (after Kumagai and Oba) uses a static permittivity of 8.8 to 9.0 by axis.", "At a charge of −2 or above, the vacancy's holes can bond the anions around it in many ways. So further starting structures brought those anions together, or moved one towards the empty site. The most promising new structures, if any, were also relaxed in r²SCAN, and count where it finds them clearly lower. A still lower one isn't ruled out.", "Only the nearest neighbours are listed, so longer bonds may be left out.", "The remaining notes are on the crystal's structure and ground state.", "The measured crystal that matches it was made under high pressure, and may be only metastable at normal pressure.", "A real form can lie above another if it is made at high pressure or temperature. DFT can also misrank two forms, as r²SCAN puts rutile above anatase, and hcp Co above bcc.", "The gap in r²SCAN is typically 20 to 30% too narrow, by our tests."], "caution": "Some of these results are doubtful; see the notes after them.", "structure": {"cell": {"a": 7.013, "c": 6.441}, "sites": [["Zn", "8d", 0.3438, 0.25, 0.125], ["Si", "4a", 0, 0, 0], ["O", "16e", 0.0151, 0.693, 0.3921]], "relaxed_in": "r²SCAN", "starting_structure": "a measured one from the Crystallography Open Database"}, "values": {"host_band_gap_eV": 4.74, "stable_charges": [2, 1, 0, -2, -4], "further_charges_may_be_stable": true, "transition_levels": [{"charges": "+2/+1", "above_valence_band_eV": 1.7, "below_conduction_band_eV": 3.04}, {"charges": "+1/0", "above_valence_band_eV": 2.04, "below_conduction_band_eV": 2.69}, {"charges": "0/-2", "above_valence_band_eV": 2.69, "below_conduction_band_eV": 2.05}, {"charges": "-2/-4", "above_valence_band_eV": null, "below_conduction_band_eV": null}]}, "ground_state": {"method": "r²SCAN", "program": "our DFT code", "energy_above_hull_meV_per_atom": 16, "magnetic_order": "none"}, "notes_on_the_results": {"notes": ["VASP then ran HSE06 on nine of the defect's structures and on the perfect cell, with the atoms held. Those are the states that were stable in r²SCAN or might become so, and the hybrid hasn't tested any other charge. The valence-band top is the perfect cell's highest level, moved by r²SCAN's step from its k-point to the true top, and the gap of 4.7 eV is HSE06's by our DFT code.", "A hybrid can put a charge's structures and spins in another order than r²SCAN does, and tends to favour bonds between anions. So any other one that r²SCAN had relaxed was to be repeated too, if by r²SCAN's differences of energy it would come within 0.2 eV of being stable in HSE06, within 0.5 eV at a charge that HSE06 hadn't yet run, or within 0.8 eV where it has more such bonds than r²SCAN's choice. That added two runs, at a charge of +3 and 0, but none of them changes the stable states.", "As the Fermi level rises through the gap, the defect's charge goes from +2 to +1, then 0, then −2, then −4. (+2/+1) lies 1.70 eV above the valence-band top and 3.04 eV below the conduction-band bottom. (+1/0) lies 2.04 eV above the valence-band top and 2.69 eV below the conduction-band bottom. (0/−2) lies 2.69 eV above the valence-band top and 2.05 eV below the conduction-band bottom. It takes more than one electron at once (negative U), and there the charge −1 lies 0.46 eV higher.", "At a charge of −4, its 4 nearest O (at first 1.64 Å away) move about 0.35 Å outwards. At a charge of −2, one Zn atom nearby moves 1.0 Å towards the site, and then has 4 O at 1.93 to 2.06 Å, while one other Zn atom moves 1.0 Å towards the site, and two O have formed a bond of 1.49 Å. At a charge of 0, one O atom nearby moves 1.5 Å, into the empty site, and then has 2 O at 1.42 to 1.50 Å. At a charge of +1, with one unpaired electron and 72% of the atoms' spin on one O, one O atom nearby moves 1.7 Å, into the empty site, and then has 2 O at 1.43 Å. At a charge of +2, one O atom nearby moves 1.5 Å, into the empty site, and then has 2 O at 1.43 to 1.47 Å, while one other O atom moves 1.5 Å towards the site, and 4 atoms have between them formed 3 O–O bonds of 1.43 to 1.47 Å.", "At a charge of +2, HSE06 leaves a force of 1.0 eV/Å, net of any in the perfect cell, on an atom, so that state might gain up to some tenths of an eV by relaxing.", "The study in r²SCAN has these doubts, which the hybrid hasn't tested. With the Fermi level at the conduction-band bottom, Zn on Si's site and a distant vacancy of Zn together may cost less, so there this vacancy may turn into such a pair.", "HSE06 often makes so wide a gap too narrow, by a few tenths of an eV or, in the widest, by over 2 eV, so levels may lie further from one edge or both than is given, and one just inside the true gap may be missed.", "Separate calculations, on this crystal or similar ones, suggest that, at a charge of −3 or −4, the vacancy may have a lower structure than this search found, in which an atom of another element has left its own site for the empty one. So the values that this is estimated to change most aren't given, and others may be off by some tenths of an eV. The other values and notes are for the structures that were found, which may persist behind a barrier that wasn't calculated.", "At one or more charges, the potentials at the distant atoms, on which the correction for the supercell's size is aligned, disagree among themselves. So that correction is unusually uncertain there, and the values that it's likeliest to spoil aren't given.", "The remaining notes are on the crystal's structure and ground state.", "The crystal lies 16 meV per atom above another structure of this formula, a measured one (COD 9007627) in space group R-3."]}, "run_times": {"this_property": ["Our DFT code, r²SCAN single point (14 atoms, 4×4×4 k-mesh): 8 s on 4 vCPUs (AMD EPYC).", "Our DFT code, HSE06 single point with band energies (14 atoms, 32 k-points, bands at 1 k-point): 18 s on 16 vCPUs (AMD EPYC).", "Our DFT code, r²SCAN single point with band energies (14 atoms, 5×5×5 k-mesh, bands at 4 k-points): 11 s on 4 vCPUs (AMD EPYC).", "Our DFT code, r²SCAN DFPT Γ-point phonons, permittivity and Born charges with their ground state (14 atoms, 4×4×4 k-mesh, further k-points of its own for the field's response): 22 s on 16 vCPUs (AMD EPYC).", "pydefect, finite-size charge corrections, 76 runs: 2 to 4 s each on 4 vCPUs, summing to 2.8 min.", "Its runs, timed or not, include those on the perfect crystal, and the semilocal search for the defect's structures."]}}